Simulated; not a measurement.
{"subject": "A step of wet etching: the Si–H bond of Si(SiH₃)₂(OH)–H, attacked in water by H₂O₂ with HF, as an oxidant, with 3 further water molecules", "context": "The cluster is a free molecule that stands for one site of silicon, with no lattice to hold it. The etchant is met in mixtures of HF and H₂O₂. Clusters and etchants are crossed systematically, so this needn't be a workable etch, and one step's rate isn't a film's etch rate.", "cluster_smiles": "O[Si:1]([SiH3])([SiH3])[H:2]", "etchant_smiles": "[OH:3][OH:4].F", "numbered_atoms": "1 is the centre, 2 leaves it, and 3 or an atom like it attacks, and parts from 4. Protons on N, O, S and halogens are free to move, so the names are of the starting forms.", "total_charge": 0, "method": {"search": "A learned potential (OrbMol-v2), with a correction for the solvent that we fitted to DFT, searched at random for the complexes, intermediates and saddles, with protons passing directly or by way of the other molecules. It kept only paths on which the named etchant breaks the named bond, though a water may bind the centre too, and which leave the cluster's other bonds whole. So an attack by another of the molecules, on another bond or on a capping group may be faster. Most of that search ran on a quicker network that we taught to copy the potential, which then refined the lowest. All structures are closed shells, so no path by way of radicals, or of the solid's own electrons and holes, was searched.", "structures_and_vibrations": "B3LYP-D4 in PySCF, in a C-PCM continuum of water with SMD's radii (but at least 2 Å for metals), then converged the lowest candidates, followed each saddle downhill to both its ends by relaxations in short steps, and gave the vibrations, by differences of its forces. Its basis is def2-SVP on H to F, and def2-TZVP on heavier atoms without the main groups' f functions, with diffuse functions on N, chalcogens and halogens. Every structure, vibration and energy here is from DFT or beyond. ", "energies": "Final energies are single points by PySCF, in the def2-TZVPD basis with density fitting, in SMD's continuum of water at 25 °C, with SMD18's radii for Br and I and at least 2 Å for each metal. Elements past Kr have def2's scalar-relativistic core potentials, and there is no other relativity, no spin–orbit coupling and no counterpoise correction. The second continuum is C-PCM, with 1.2 times the van der Waals radii (1.32 Å for H, and at least 2.4 Å for metals) and no surface tensions. The values in a vacuum are on the same structures. There most ions with two or more negative charges don't bind their last electrons, which only the basis holds in. CCSD(T) is a composite estimate of its basis limit in a vacuum, with ωB97M-V's solvation energy added: Hartree–Fock in quadruple zeta, MP2's correlation extrapolated from triple and quadruple zeta (both by PySCF), and Psi4's DLPNO-CCSD(T) less its local MP2 in triple zeta, with its normal cut-offs, but for a tight one on pairs and looser ones on triples. The bases are jun-cc-pV(n+d)Z for H, B to F and Al to Cl, cc-pwCVnZ for the d block, and aug-cc-pwCVnZ less its highest diffuse shell for the heavier p block, with core potentials from Cu on. The d block's outer cores and the heavier p block's d shells are correlated, and other cores are frozen. On 14 small reactions of ours, the local approximation was 0.014 eV (0.6% of their mean size) from canonical CCSD(T) on average, and at most 0.04 eV (3%), and bound every complex a little too weakly.", "charges_and_bond_orders": "Charges, Wiberg's bond orders (both in intrinsic atomic orbitals) and frontier levels are ωB97M-V's in SMD. Atoms are numbered by their lines in that point's own structure, and angles are in degrees.", "free_energies": "A free energy adds to each method's energy the zero-point and thermal terms of a rigid rotor and harmonic oscillator, with Grimme's free-rotor entropy for soft modes, at 1 mol/L. Each state is the lowest arrangement that was found for it, with no symmetry number or entropy of conformers, so values are for one bond. Changes of conformer and of hydrogen bonds, the moves of protons away from an intermediate's centre or within the reactants' and products' complexes, and a metal's uptake of water are all taken to be fast.", "barriers_and_rates": "The barrier is the largest rise in free energy along the path, from the separate reactants, their complex, or any intermediate that is reached before that rise's top. B3LYP-D4, with estimated thermal terms, judges which minima off the path are so reached. But where such a minimum seemed deep enough to raise the barrier, and its way in lay within about 30 kJ/mol of that top, ωB97M-V at 25 °C settles it for all methods. Every method's barrier is along the path that is lowest by ωB97M-V, which needn't be its own lowest. Rates are Eyring's, with no tunnelling or recrossing. The continuum is that of pure water at 25 °C at every temperature, which is a rough stand-in for a hot or concentrated bath, and its own entropy is counted in the energy. Bringing molecules together costs a gas's entropy here, so a barrier from the separate reactants probably grows too fast with temperature, by roughly 15 kJ/mol in 100 K, and these rates give no reliable activation energy."}, "known_errors": "These calculations missed their check against measurements, in every method. On 31 measured rates of molecules in water, ωB97M-V's barriers are 13 kJ/mol (17%) off on average, which is over a hundredfold in rate. It orders 49 of 53 clearly different pairs of molecules' rates rightly, but its differences are about as far off as the measured ones are large. Against 19 etch rates of Si, Ge and their compounds, each taken as one site's barrier, it's 27 kJ/mol (30%) off, and orders only 16 of 21 clear pairs rightly, so it doesn't predict selectivities. Its 22 activation energies are 30 kJ/mol (51%) too low on average. No molecule tested an oxidation, fluoride's attack on Si, or any bond of Si or Ge but Si–O, and nothing tested HfO₂, ZrO₂, a low-k film or any III–V compound but AlN. For Si–Si and Si–H bonds, ωB97M-V's barriers are 4 kJ/mol (5%) off on average against five etch rates of silicon, in baths with no oxidant. In our oxidations by peroxides, ωB97M-V is on average 14 kJ/mol (about 12% of the barrier) above CCSD(T) at 100 highest saddles whose O–O is over 1.7 Å, by up to 49, but on average level with it at 292 shorter ones. So a barrier with a long O–O is probably too high, and its choice between two mechanisms with unlike O–O lengths is unreliable. The products' complex is the lowest oxidised form that was found, which may lie further steps beyond the last saddle. In our own tests, three new searches in place of the one, with an earlier and less thorough way of following them up, moved 102 barriers by 4 kJ/mol (6%) on average, 13 of them by over 10, and by at most 26. Converging and vibrating the structures again in a triple-zeta basis on every atom moved 21 smaller cases' barriers by 1.2 kJ/mol (1.4%) on average, and by at most 4. The forces leave out the grid's response. Adding it, on a finer grid, moved 34 structures' free energies by 0.3 kJ/mol on average (0.4% of a typical barrier), and by at most 3.", "separate_reactants": {"about": "The zero of every level is the cluster alone at 1 mol/L, and the etchant together with its waters at 1 mol/L, each in the continuum. That leaves out the coming together of HF and H₂O₂ from a dilute bath, whose free energy is +10 kJ/mol by ωB97M-V at 1 mol/L, from three waters round each.", "cluster": {"centre": "Si2", "centre's_charge": 0.7, "centre's_neighbours": [{"atoms": "Si2–H6", "group": "H, which leaves", "length_ang": 1.486, "bond_order": 0.93, "charge": -0.14}, {"atoms": "Si2–O1", "group": "OH", "length_ang": 1.676, "bond_order": 0.74, "charge": -0.91, "hydrogen_bonds_accepted": 0, "angle_from_the_leaving_atom": 104}, {"atoms": "Si2–Si3", "group": "SiH₃", "length_ang": 2.355, "bond_order": 0.96, "charge": 0.35, "angle_from_the_leaving_atom": 110}, {"atoms": "Si2–Si4", "group": "SiH₃", "length_ang": 2.355, "bond_order": 0.96, "charge": 0.35, "angle_from_the_leaving_atom": 109}], "highest_filled_eV": -9.28, "lowest_empty_eV": 0.769}, "etchant_with_its_waters": {"molecules": "H₂O₂ + HF + 3 H₂O", "highest_filled_eV": -10.851}}, "mechanism": "oxidation in several steps", "lowest_path_found": [{"point": "the reactants' complex", "molecules": "Si₃H₈O + H₂O₂ + HF + 3 H₂O", "free_energy_at_25_C_kJ_per_mol": {"ωB97M-V": 17.6, "PBE0-D3(BJ)": 12.1, "r²SCAN-D4": 10.9, "LC-ωPBE-D3(BJ)": 14.9, "CCSD(T)": 21.8, "ωB97M-V in C-PCM": 20.8}, "energy_without_thermal_terms_by_ωB97M-V_kJ_per_mol": -34.4, "centre": "Si2", "centre's_charge": 0.68, "centre's_neighbours": [{"atoms": "Si2–H5", "group": "H, which leaves", "length_ang": 1.491, "bond_order": 0.91, "charge": -0.15}, {"atoms": "Si2–O1", "group": "OH", "length_ang": 1.673, "bond_order": 0.73, "charge": -0.88, "hydrogen_bonds_accepted": 1, "angle_from_the_leaving_atom": 109}, {"atoms": "Si2–Si3", "group": "SiH₃", "length_ang": 2.352, "bond_order": 0.97, "charge": 0.36, "angle_from_the_leaving_atom": 109}, {"atoms": "Si2–Si4", "group": "SiH₃", "length_ang": 2.353, "bond_order": 0.97, "charge": 0.36, "angle_from_the_leaving_atom": 108}]}, {"point": "saddle 1", "what": "Between the two ends of its descents, Si2–O7 forms and H26 moves from O7 to O11.", "unstable_mode_per_cm": "147i", "that_mode_mostly_changes": ["O7–H26", "O11–H26"], "free_energy_at_25_C_kJ_per_mol": {"ωB97M-V": 67.3, "PBE0-D3(BJ)": 68.3, "r²SCAN-D4": 63.4, "LC-ωPBE-D3(BJ)": 65.5, "CCSD(T)": 77.1, "ωB97M-V in C-PCM": 74.8}, "energy_without_thermal_terms_by_ωB97M-V_kJ_per_mol": 20.1, "note": "By ωB97M-V, with the thermal terms, it lies under a neighbouring minimum, and so is no barrier from that side.", "centre": "Si2", "centre's_charge": 0.68, "centre's_neighbours": [{"atoms": "Si2–H5", "group": "H, which leaves", "length_ang": 1.491, "bond_order": 0.89, "charge": -0.17}, {"atoms": "Si2–O1", "group": "OH", "length_ang": 1.839, "bond_order": 0.48, "charge": -0.85, "hydrogen_bonds_accepted": 1, "angle_from_the_leaving_atom": 94}, {"atoms": "Si2–Si3", "group": "SiH₃", "length_ang": 2.357, "bond_order": 0.95, "charge": 0.33, "angle_from_the_leaving_atom": 121}, {"atoms": "Si2–Si4", "group": "SiH₃", "length_ang": 2.354, "bond_order": 0.96, "charge": 0.36, "angle_from_the_leaving_atom": 122}, {"atoms": "Si2–O7", "group": "O(O)", "length_ang": 1.968, "bond_order": 0.37, "charge": -0.48, "hydrogen_bonds_accepted": 1, "angle_from_the_leaving_atom": 80}], "other_changing_bonds": [{"atoms": "O7–H26", "length_ang": 1.325, "bond_order": 0.33}, {"atoms": "O11–H26", "length_ang": 1.118, "bond_order": 0.51}]}, {"point": "intermediate 1", "what": "an adduct", "molecules": "Si₃H₉O₃⁻ + HF + H₃O⁺ + 2 H₂O", "free_energy_at_25_C_kJ_per_mol": {"ωB97M-V": 67.6, "PBE0-D3(BJ)": 67.8, "r²SCAN-D4": 63.0, "LC-ωPBE-D3(BJ)": 65.7, "CCSD(T)": 77.8, "ωB97M-V in C-PCM": 71.8}, "energy_without_thermal_terms_by_ωB97M-V_kJ_per_mol": 17.6, "centre": "Si2", "centre's_charge": 0.69, "centre's_neighbours": [{"atoms": "Si2–H5", "group": "H, which leaves", "length_ang": 1.491, "bond_order": 0.89, "charge": -0.16}, {"atoms": "Si2–O1", "group": "OH", "length_ang": 1.839, "bond_order": 0.48, "charge": -0.85, "hydrogen_bonds_accepted": 1, "angle_from_the_leaving_atom": 93}, {"atoms": "Si2–Si3", "group": "SiH₃", "length_ang": 2.357, "bond_order": 0.95, "charge": 0.33, "angle_from_the_leaving_atom": 119}, {"atoms": "Si2–Si4", "group": "SiH₃", "length_ang": 2.352, "bond_order": 0.96, "charge": 0.36, "angle_from_the_leaving_atom": 121}, {"atoms": "Si2–O7", "group": "O(O)", "length_ang": 1.964, "bond_order": 0.38, "charge": -0.48, "hydrogen_bonds_accepted": 1, "angle_from_the_leaving_atom": 81}]}, {"point": "saddle 2", "what": "Between the two ends of its descents, H5–O6 forms, Si2–H5 breaks, O6–O7 breaks, H21 moves from F8 to O7, H25 moves from O10 to F8 and H26 moves from O11 to O10.", "unstable_mode_per_cm": "685i", "that_mode_mostly_changes": ["H5–O6", "O7–H21", "O6–O7"], "free_energy_at_25_C_kJ_per_mol": {"ωB97M-V": 115.3, "PBE0-D3(BJ)": 92.3, "r²SCAN-D4": 63.2, "LC-ωPBE-D3(BJ)": 127.0, "CCSD(T)": 113.2, "ωB97M-V in C-PCM": 121.1}, "energy_without_thermal_terms_by_ωB97M-V_kJ_per_mol": 71.0, "centre": "Si2", "centre's_charge": 0.82, "centre's_neighbours": [{"atoms": "Si2–H5", "group": "H, which leaves", "length_ang": 1.601, "bond_order": 0.58, "charge": -0.17}, {"atoms": "Si2–O1", "group": "OH", "length_ang": 1.782, "bond_order": 0.52, "charge": -0.85, "hydrogen_bonds_accepted": 2, "angle_from_the_leaving_atom": 158}, {"atoms": "Si2–Si3", "group": "SiH₃", "length_ang": 2.353, "bond_order": 0.93, "charge": 0.32, "angle_from_the_leaving_atom": 92}, {"atoms": "Si2–Si4", "group": "SiH₃", "length_ang": 2.357, "bond_order": 0.93, "charge": 0.32, "angle_from_the_leaving_atom": 91}, {"atoms": "Si2–O6", "group": "O(O)", "length_ang": 1.731, "bond_order": 0.62, "charge": -0.55, "hydrogen_bonds_accepted": 0, "angle_from_the_leaving_atom": 65}], "other_changing_bonds": [{"atoms": "H5–O6", "length_ang": 1.786, "bond_order": 0.17}, {"atoms": "O6–O7", "length_ang": 1.658, "bond_order": 0.75}, {"atoms": "O7–H21", "length_ang": 1.27, "bond_order": 0.36}, {"atoms": "F8–H21", "length_ang": 1.09, "bond_order": 0.46}, {"atoms": "O10–H26", "length_ang": 1.51, "bond_order": 0.2}, {"atoms": "O11–H26", "length_ang": 1.035, "bond_order": 0.63}]}, {"point": "the products' complex", "molecules": "Si₃H₈O₂ + HF + 4 H₂O", "free_energy_at_25_C_kJ_per_mol": {"ωB97M-V": -422.8, "PBE0-D3(BJ)": -422.1, "r²SCAN-D4": -425.8, "LC-ωPBE-D3(BJ)": -424.6, "CCSD(T)": -430.0, "ωB97M-V in C-PCM": -423.8}, "energy_without_thermal_terms_by_ωB97M-V_kJ_per_mol": -483.0, "centre": "Si2", "centre's_charge": 1.04, "centre's_neighbours": [{"atoms": "Si2–H5", "group": "H(O), which leaves", "length_ang": 2.98, "bond_order": 0, "charge": 0.39}, {"atoms": "Si2–O1", "group": "OH", "length_ang": 1.663, "bond_order": 0.75, "charge": -0.89, "hydrogen_bonds_accepted": 1}, {"atoms": "Si2–Si3", "group": "SiH₃", "length_ang": 2.353, "bond_order": 0.94, "charge": 0.34}, {"atoms": "Si2–Si4", "group": "SiH₃", "length_ang": 2.353, "bond_order": 0.94, "charge": 0.34}, {"atoms": "Si2–O7", "group": "OH", "length_ang": 1.667, "bond_order": 0.75, "charge": -0.89, "hydrogen_bonds_accepted": 0}]}], "barrier": {"at_25_C_kJ_per_mol": {"ωB97M-V": 115.3, "PBE0-D3(BJ)": 92.3, "r²SCAN-D4": 63.4, "LC-ωPBE-D3(BJ)": 127.0, "CCSD(T)": 113.2, "ωB97M-V in C-PCM": 121.1}, "range_over_the_methods_kJ_per_mol": 63.6, "that_range_as_percent_of_ωB97M-V's_barrier": 55, "by_ωB97M-V_it_runs": "from the separate reactants to saddle 2", "its_parts_by_ωB97M-V_kJ_per_mol": {"energy_in_a_vacuum": 100.7, "the_continuum": -29.7, "zero_point_energy": -7.2, "thermal_enthalpy": -0.2, "minus_T_times_entropy": 51.7}, "the_same_rise_by_the_structures'_B3LYP-D4_kJ_per_mol": 99.1}, "rates": [{"celsius": 25, "barrier_by_ωB97M-V_kJ_per_mol": 115.3, "log10_of_the_rate_per_second_with_1_mol_per_L_of_etchant_with_its_parts_together": {"ωB97M-V": -7.4, "PBE0-D3(BJ)": -3.4, "r²SCAN-D4": 1.7, "LC-ωPBE-D3(BJ)": -9.5, "CCSD(T)": -7.0, "ωB97M-V in C-PCM": -8.4}}, {"celsius": 80, "barrier_by_ωB97M-V_kJ_per_mol": 125.6, "log10_of_the_rate_per_second_with_1_mol_per_L_of_etchant_with_its_parts_together": {"ωB97M-V": -5.7, "PBE0-D3(BJ)": -2.3, "r²SCAN-D4": 2.0, "LC-ωPBE-D3(BJ)": -7.4, "CCSD(T)": -5.4, "ωB97M-V in C-PCM": -6.6}}], "another_path": {"mechanism": "oxidation in several steps", "points": ["the reactants' complex", {"point": "saddle 3", "what": "Between the two ends of its descents, Si2–O6 forms, H19 moves from O6 to F8, H22 moves from O9 to O1 and H27 moves from O11 to O9.", "unstable_mode_per_cm": "615i", "that_mode_mostly_changes": ["O1–H22", "O9–H22"], "free_energy_at_25_C_kJ_per_mol": {"ωB97M-V": 62.2, "PBE0-D3(BJ)": 63.2, "r²SCAN-D4": 55.5, "LC-ωPBE-D3(BJ)": 57.6, "CCSD(T)": 76.9, "ωB97M-V in C-PCM": 68.0}, "energy_without_thermal_terms_by_ωB97M-V_kJ_per_mol": 19.1, "centre": "Si2", "centre's_charge": 0.61, "centre's_neighbours": [{"atoms": "Si2–H5", "group": "H, which leaves", "length_ang": 1.474, "bond_order": 0.93, "charge": -0.13}, {"atoms": "Si2–O1", "group": "OH", "length_ang": 1.82, "bond_order": 0.51, "charge": -0.78, "hydrogen_bonds_accepted": 1, "angle_from_the_leaving_atom": 91}, {"atoms": "Si2–Si3", "group": "SiH₃", "length_ang": 2.344, "bond_order": 0.98, "charge": 0.4, "angle_from_the_leaving_atom": 118}, {"atoms": "Si2–Si4", "group": "SiH₃", "length_ang": 2.356, "bond_order": 0.96, "charge": 0.36, "angle_from_the_leaving_atom": 121}, {"atoms": "Si2–O6", "group": "OH(O)", "length_ang": 2.224, "bond_order": 0.23, "charge": -0.41, "hydrogen_bonds_accepted": 0, "angle_from_the_leaving_atom": 80}], "other_changing_bonds": [{"atoms": "O1–H22", "length_ang": 1.219, "bond_order": 0.41}, {"atoms": "O6–H19", "length_ang": 1.054, "bond_order": 0.6}, {"atoms": "F8–H19", "length_ang": 1.378, "bond_order": 0.23}, {"atoms": "O9–H22", "length_ang": 1.203, "bond_order": 0.42}, {"atoms": "O9–H27", "length_ang": 1.022, "bond_order": 0.67}, {"atoms": "O11–H27", "length_ang": 1.582, "bond_order": 0.17}]}, {"point": "intermediate 2", "what": "an adduct", "molecules": "Si₃H₁₀O₃ + HF + 3 H₂O", "free_energy_at_25_C_kJ_per_mol": {"ωB97M-V": 33.9, "PBE0-D3(BJ)": 42.1, "r²SCAN-D4": 39.3, "LC-ωPBE-D3(BJ)": 37.3, "CCSD(T)": 37.8, "ωB97M-V in C-PCM": 32.8}, "energy_without_thermal_terms_by_ωB97M-V_kJ_per_mol": -11.8, "centre": "Si2", "centre's_charge": 0.61, "centre's_neighbours": [{"atoms": "Si2–H5", "group": "H, which leaves", "length_ang": 1.477, "bond_order": 0.93, "charge": -0.14}, {"atoms": "Si2–O1", "group": "OH₂", "length_ang": 2.415, "bond_order": 0.16, "charge": -0.76, "hydrogen_bonds_accepted": 0, "angle_from_the_leaving_atom": 75}, {"atoms": "Si2–Si3", "group": "SiH₃", "length_ang": 2.342, "bond_order": 0.98, "charge": 0.4, "angle_from_the_leaving_atom": 116}, {"atoms": "Si2–Si4", "group": "SiH₃", "length_ang": 2.351, "bond_order": 0.97, "charge": 0.38, "angle_from_the_leaving_atom": 119}, {"atoms": "Si2–O6", "group": "O(O)", "length_ang": 1.774, "bond_order": 0.56, "charge": -0.5, "hydrogen_bonds_accepted": 1, "angle_from_the_leaving_atom": 99}], "imaginary_modes_counted_as_real_per_cm": ["8i"]}, {"point": "saddle 4", "what": "Between the two ends of its descents, H5–O6 forms, Si2–H5 breaks, O6–O7 breaks, H12 moves from O11 to F8, H21 moves from F8 to O7 and H27 moves from O1 to O11.", "unstable_mode_per_cm": "667i", "that_mode_mostly_changes": ["H5–O6", "O6–O7"], "free_energy_at_25_C_kJ_per_mol": {"ωB97M-V": 118.4, "PBE0-D3(BJ)": 101.9, "r²SCAN-D4": 66.8, "LC-ωPBE-D3(BJ)": 134.9, "CCSD(T)": 112.4, "ωB97M-V in C-PCM": 120.8}, "energy_without_thermal_terms_by_ωB97M-V_kJ_per_mol": 68.1, "centre": "Si2", "centre's_charge": 0.78, "centre's_neighbours": [{"atoms": "Si2–H5", "group": "H, which leaves", "length_ang": 1.597, "bond_order": 0.57, "charge": -0.15}, {"atoms": "Si2–O1", "group": "OH₂", "length_ang": 1.837, "bond_order": 0.46, "charge": -0.72, "hydrogen_bonds_accepted": 0, "angle_from_the_leaving_atom": 160}, {"atoms": "Si2–Si3", "group": "SiH₃", "length_ang": 2.348, "bond_order": 0.95, "charge": 0.35, "angle_from_the_leaving_atom": 96}, {"atoms": "Si2–Si4", "group": "SiH₃", "length_ang": 2.356, "bond_order": 0.93, "charge": 0.34, "angle_from_the_leaving_atom": 92}, {"atoms": "Si2–O6", "group": "O(O)", "length_ang": 1.723, "bond_order": 0.64, "charge": -0.54, "hydrogen_bonds_accepted": 1, "angle_from_the_leaving_atom": 64}], "other_changing_bonds": [{"atoms": "O1–H27", "length_ang": 1.024, "bond_order": 0.65}, {"atoms": "H5–O6", "length_ang": 1.757, "bond_order": 0.19}, {"atoms": "O6–O7", "length_ang": 1.682, "bond_order": 0.72}, {"atoms": "O7–H21", "length_ang": 1.346, "bond_order": 0.3}, {"atoms": "F8–H21", "length_ang": 1.046, "bond_order": 0.52}, {"atoms": "O11–H27", "length_ang": 1.55, "bond_order": 0.18}]}, "the products' complex"], "barrier_at_25_C_kJ_per_mol": {"ωB97M-V": 118.4, "PBE0-D3(BJ)": 101.9, "r²SCAN-D4": 66.8, "LC-ωPBE-D3(BJ)": 134.9, "CCSD(T)": 112.4, "ωB97M-V in C-PCM": 120.8}}, "net_reaction": {"about": "That bond's reaction with the neutral reagent, between separate molecules in the continuum with no explicit water, each at 1 mol/L but for water, which is pure. The path's own products may differ from these, as by taking up water. Against eight measured equilibria, ωB97M-V's net reactions are 28 kJ/mol (109%) too favourable for the four in which HF replaces a borate's OH, and 6 (47%) off on average for the rest.", "smiles": "OO + O[SiH]([SiH3])[SiH3] >> O + O[Si](O)([SiH3])[SiH3]", "free_energy_at_25_C_kJ_per_mol": {"ωB97M-V": -431.0, "PBE0-D3(BJ)": -423.0, "r²SCAN-D4": -425.9, "LC-ωPBE-D3(BJ)": -431.2, "CCSD(T)": -441.7, "ωB97M-V in C-PCM": -428.7}, "energy_without_thermal_terms_by_ωB97M-V_kJ_per_mol": -449.5}, "other_saddles_or_held_points": {"about": "These are the structures' own B3LYP-D4 energies, with no thermal terms, above the reactants' complex. None is on the paths above.", "list": [{"between": ["an adduct", "a side reaction's product"], "is_a_saddle": true, "energy_kJ_per_mol": 60.9, "changing_bonds_ang": ["O–Si 2.20", "O–H 1.14", "O–H 1.31", "F–H 1.21", "O–H 1.12"]}, {"between": ["the reactants' complex", "an adduct"], "is_a_saddle": true, "energy_kJ_per_mol": 62.5, "changing_bonds_ang": ["O–H 1.16", "Si–O 2.27", "O–H 1.55", "O–H 1.26", "O–H 1.02"]}, {"between": ["the reactants' complex", "the products' complex"], "is_a_saddle": true, "energy_kJ_per_mol": 100.3, "changing_bonds_ang": ["Si–H 1.58", "Si–O 2.94", "H–O 1.48", "O–O 1.72", "O–H 1.04", "O–H 1.50"]}]}, "starts_in_the_search": 7769, "series": ["Si–H, with OH or SiH₃ on the centre, in which what changes is the number of SiH₃ groups on the centre", "M(OH)–H with two M′H₃ groups, in which what changes is the elements M and M′", "Si(SiH₃)(OH)R–H, in which what changes is the group R on the centre", "Si(SiH₃)₂(OH)–H with each etchant"], "structures_ang": {"the separate cluster": ["O -0.884 -1.201 -1.616", "Si -0.354 0.138 -0.758", "Si -1.498 0.364 1.288", "Si 1.972 0.069 -0.392", "H -0.777 -2.074 -1.207", "H -0.682 1.289 -1.640", "H -1.045 1.600 1.982", "H -2.969 0.446 1.080", "H -1.213 -0.800 2.169", "H 2.719 -0.046 -1.674", "H 2.406 1.311 0.303", "H 2.326 -1.096 0.463"], "the reactants' complex": ["O -0.261 0.534 1.198", "Si -1.235 1.753 0.594", "Si 0.112 3.186 -0.695", "Si -3.014 0.926 -0.706", "H -1.810 2.518 1.737", "O -0.931 -2.025 0.976", "O -1.389 -2.304 -0.361", "F 2.732 -1.398 -0.357", "O 1.350 -3.381 0.958", "O 2.365 0.485 1.024", "O 0.444 -1.084 -1.895", "H -0.546 -0.421 1.119", "H 1.225 3.762 0.106", "H -0.711 4.300 -1.237", "H 0.697 2.429 -1.836", "H -3.885 2.081 -1.058", "H -3.829 -0.069 0.038", "H -2.524 0.309 -1.965", "H -0.091 -2.571 1.050", "H -0.743 -1.799 -0.934", "H 1.371 0.533 1.153", "H 1.945 -2.738 0.515", "H 1.754 -3.549 1.823", "H 2.598 -0.543 0.290", "H 2.755 0.370 1.906", "H 1.296 -1.173 -1.419", "H 0.327 -0.131 -2.025"], "saddle 1": ["O -1.667 1.973 -1.349", "Si -0.335 1.192 -0.350", "Si -0.517 -0.836 -1.535", "Si 1.247 2.754 -1.126", "H -1.046 1.377 0.948", "O 2.191 -0.033 0.166", "O 1.020 0.455 0.873", "F -2.428 4.230 -0.957", "O 2.084 -2.775 0.922", "O -2.183 -1.842 1.827", "O 0.337 -1.366 2.347", "H 0.899 -2.093 1.960", "H 0.046 -2.030 -0.852", "H -1.955 -1.127 -1.814", "H 0.150 -0.727 -2.864", "H 0.617 4.056 -1.483", "H 1.905 2.250 -2.366", "H 2.324 3.037 -0.139", "H 2.195 -1.002 0.349", "H -0.630 -1.585 2.141", "H 2.860 -3.220 1.299", "H -2.476 1.443 -1.430", "H -2.094 3.276 -1.119", "H -2.311 -2.503 1.127", "H -2.590 -1.032 1.477", "H 0.618 -0.492 1.708", "H 1.739 -3.378 0.244"], "intermediate 1": ["O -1.657 2.273 -0.871", "Si -0.327 1.253 -0.115", "Si -0.791 -0.623 -1.463", "Si 1.276 2.823 -0.823", "H -0.936 1.342 1.243", "O 2.017 -0.352 0.054", "O 1.038 0.285 0.912", "F -1.894 2.722 -3.229", "O 1.946 -3.063 0.903", "O -2.228 -2.054 1.803", "O 0.294 -1.606 2.309", "H 0.856 -2.338 1.900", "H -2.267 -0.784 -1.609", "H -0.257 -0.425 -2.841", "H -0.256 -1.918 -0.964", "H 1.202 3.050 -2.294", "H 2.679 2.443 -0.501", "H 1.018 4.141 -0.175", "H 2.823 0.165 0.236", "H -0.678 -1.802 2.098", "H 2.185 -2.206 0.487", "H -2.544 2.095 -0.519", "H -1.790 2.527 -2.231", "H -2.367 -2.622 1.028", "H -2.681 -1.223 1.585", "H 0.586 -0.737 1.726", "H 2.750 -3.365 1.353"], "saddle 2": ["O -0.553 1.086 0.518", "Si -1.461 0.393 -0.850", "Si -0.785 -1.855 -0.700", "Si -3.680 0.729 -0.129", "H -1.962 0.200 -2.358", "O -0.695 1.414 -2.020", "O 0.459 2.469 -1.467", "F 2.448 1.461 -2.240", "O 1.146 -1.831 3.016", "O 3.113 -0.387 -0.453", "O 1.641 0.230 1.529", "H 1.459 -0.595 2.098", "H 0.503 -2.081 -1.417", "H -0.602 -2.364 0.690", "H -1.807 -2.720 -1.354", "H -4.514 -0.407 -0.612", "H -4.246 1.975 -0.721", "H -3.860 0.825 1.349", "H -1.067 1.517 1.218", "H 0.359 2.278 -0.505", "H 1.531 1.926 -1.876", "H 1.949 -2.297 3.299", "H 0.640 -2.487 2.507", "H 4.056 -0.288 -0.248", "H 2.921 0.285 -1.154", "H 2.255 -0.034 0.739", "H 0.751 0.560 1.139"], "the products' complex": ["O -0.068 0.211 1.338", "Si 1.078 -0.638 0.483", "Si 1.092 -2.883 1.186", "Si 3.083 0.549 0.814", "H -1.134 -0.791 -1.507", "O -2.080 -0.523 -1.531", "O 0.691 -0.713 -1.136", "F 0.868 1.522 -2.599", "O -1.306 2.096 -1.854", "O -2.551 -0.755 1.171", "O -0.732 2.797 0.657", "H -0.472 1.905 0.991", "H 2.126 -3.660 0.451", "H 1.383 -2.972 2.641", "H -0.235 -3.508 0.933", "H 2.937 1.954 0.346", "H 3.438 0.564 2.258", "H 4.195 -0.089 0.060", "H -2.489 -1.034 -2.246", "H -0.991 -0.174 1.370", "H 0.857 0.082 -1.699", "H -0.120 1.819 -2.284", "H -1.742 1.210 -1.773", "H -2.630 -1.683 1.443", "H -2.549 -0.773 0.185", "H -1.176 2.412 -0.913", "H -1.474 3.073 1.217"], "saddle 3": ["O 0.591 2.207 -0.980", "Si 0.884 0.423 -0.772", "Si 2.950 0.186 -1.854", "Si 0.886 0.400 1.583", "H -0.334 0.114 -1.543", "O 0.827 -1.788 -0.536", "O 0.751 -2.407 -1.835", "F -1.416 -1.810 0.382", "O -1.724 2.674 -0.464", "O -1.722 -2.302 2.961", "O -2.838 0.380 0.055", "H 1.210 2.848 -0.592", "H 3.778 1.392 -1.577", "H 2.778 0.078 -3.326", "H 3.680 -1.011 -1.365", "H 1.939 1.358 2.024", "H 1.187 -0.926 2.175", "H -0.414 0.888 2.113", "H -0.148 -1.893 -0.150", "H 1.340 -3.175 -1.724", "H -2.278 -0.436 0.177", "H -0.560 2.505 -0.712", "H -1.796 3.234 0.328", "H -1.618 -2.145 1.989", "H -2.392 -2.998 3.029", "H -3.402 0.423 0.843", "H -2.158 1.779 -0.230"], "intermediate 2": ["O 0.301 2.440 -0.850", "Si 0.326 0.077 -0.355", "Si 2.355 0.176 -1.521", "Si 0.355 0.854 1.865", "H -0.890 0.285 -1.168", "O 0.118 -1.639 0.049", "O 0.106 -2.424 -1.176", "F -2.074 -1.979 1.105", "O -2.341 2.813 -0.388", "O 2.274 -3.943 -0.814", "O -3.446 0.533 0.799", "H 0.855 3.081 -0.379", "H 3.166 1.316 -1.020", "H 2.123 0.370 -2.976", "H 3.142 -1.071 -1.331", "H 1.613 1.619 2.073", "H 0.328 -0.272 2.836", "H -0.792 1.751 2.146", "H -1.172 -1.903 0.688", "H 0.907 -3.009 -1.035", "H -2.976 -0.318 0.893", "H -0.643 2.697 -0.667", "H -2.554 3.527 0.231", "H 2.286 -4.384 0.050", "H 3.042 -3.349 -0.797", "H -3.719 0.759 1.701", "H -2.689 1.994 0.041"], "saddle 4": ["O 0.822 -0.370 0.645", "Si 0.241 0.325 -0.954", "Si 1.378 -1.151 -2.384", "Si 1.280 2.422 -0.685", "H -0.755 0.893 -2.066", "O -1.438 0.051 -0.684", "O -1.893 -0.856 0.658", "F -1.671 -3.132 -0.036", "O -2.116 2.186 1.262", "O -0.069 0.982 2.642", "O 0.833 -2.923 0.965", "H -0.016 -3.207 0.559", "H 0.493 -2.286 -2.767", "H 1.747 -0.420 -3.626", "H 2.619 -1.719 -1.790", "H 0.311 3.438 -0.189", "H 1.744 2.872 -2.028", "H 2.453 2.426 0.233", "H 0.501 0.113 1.490", "H -2.836 -0.617 0.659", "H -1.804 -2.134 0.245", "H -2.062 1.625 0.465", "H -1.878 3.074 0.954", "H 0.571 1.643 2.948", "H -0.813 1.498 2.236", "H 1.532 -3.353 0.448", "H 0.827 -1.382 0.798"]}, "run_times": ["search by a learned potential (OrbMol-v2) plus a model of solvation (27 atoms): 735 s on 32 vCPUs (AMD EPYC).", "convergence of saddles, with the descents to their ends, by B3LYP-D4 in C-PCM water, in PySCF, 11 runs (27 atoms): 56 to 919 s each on 8 vCPUs (AMD EPYC, Intel Xeon).", "relaxation of the lowest candidates by B3LYP-D4 in C-PCM water, in PySCF, 4 runs (27 atoms): 342 to 526 s each on 8 vCPUs (AMD EPYC, Intel Xeon).", "vibrations by B3LYP-D4 in C-PCM water, in PySCF, 8 runs (27 atoms): 667 to 1,295 s each on 16 vCPUs (AMD EPYC, Intel Xeon).", "def2-TZVPD single points in PySCF, in four functionals in SMD water, and in ωB97M-V also in C-PCM and a vacuum, 14 runs (3 to 27 atoms): 18 to 1,248 s each on 4 vCPUs (AMD EPYC).", "search by a learned potential (OrbMol-v2) plus a model of solvation, 3 runs (12 to 15 atoms): 17 to 381 s each on 16 vCPUs (AMD EPYC).", "relaxation of the lowest candidates by B3LYP-D4 in C-PCM water, in PySCF, 5 runs (3 to 15 atoms): 17 to 128 s each on 4 vCPUs (AMD EPYC).", "vibrations by B3LYP-D4 in C-PCM water, in PySCF, 5 runs (3 to 15 atoms): 7 to 368 s each on 4 vCPUs (AMD EPYC).", "search by a learned potential (OrbMol-v2) plus a model of solvation, 2 runs (3 to 4 atoms): 10 to 60 s each on 4 vCPUs (AMD EPYC)."]}